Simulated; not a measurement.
{"formula": "Ca3Al2As4", "space_group": "C2/c", "property": "point defect", "of": {"defect": "V on Al's site"}, "method": {"name": "HSE06 supercell at one k-point, with the atoms held where r²SCAN left them after a search in PBEsol, and corrected for its size", "program": "VASP 6.6.1, with our DFT code for the band gap and the permittivities, and pydefect 0.10.1 for the correction", "known_error": "Twelve levels of V to Ni in five semiconductors, none an oxide or halide, lay 0.2 eV too near the valence band on average and up to 0.75."}, "notes": ["Charges from +2 to −4 were calculated, in a supercell of 54 atoms whose images lie 10.1 Å apart. There, at one mean-value k-point, away from Γ, VASP relaxed 37 defect structures with PBEsol, and then, with r²SCAN, the best at each charge that the defect held. A relaxation stops, often at its first step in the second functional, once it is predicted to gain under 4 meV more in the first or 8 meV in the second, and that gain is counted. One that runs out of steps may have up to 50 meV left. The size correction (after Kumagai and Oba) uses a static permittivity of 14 to 24 by axis.", "VASP then ran HSE06 on six of the defect's structures and on the perfect cell, with the atoms held. Those are the states that were stable in r²SCAN or might become so, and the hybrid hasn't tested any other charge. The valence-band top is the perfect cell's highest level, moved by r²SCAN's step from its k-point to the true top, and the gap of 1.7 eV is HSE06's by our DFT code.", "Only the nearest neighbours are listed, so longer bonds may be left out.", "The remaining notes are on the crystal's structure and ground state.", "The gap in r²SCAN is typically 20 to 30% too narrow, by our tests."], "caution": "Some of these results are doubtful; see the notes after them.", "values": {"host_band_gap_eV": 1.73, "stable_charges": [0, -1, -2], "transition_levels": [{"charges": "0/-1", "above_valence_band_eV": 0.95, "below_conduction_band_eV": 0.78}, {"charges": "-1/-2", "above_valence_band_eV": 1.69, "below_conduction_band_eV": 0.04}]}, "structure": {"cell": {"a": 12.982, "b": 10.108, "c": 6.636, "beta": 90.79}, "sites": [["Ca", "4e", 0, 0.0988, 0.25], ["Ca", "8f", 0.1214, 0.372, 0.9758], ["Al", "8f", 0.2038, 0.1241, 0.5891], ["As", "8f", 0.1115, 0.3294, 0.4763], ["As", "8f", 0.1544, 0.088, 0.9381]], "relaxed_in": "r²SCAN", "starting_structure": "a calculated one from the Materials Project"}, "ground_state": {"method": "r²SCAN", "program": "our DFT code", "energy_above_hull_meV_per_atom": 0, "magnetic_order": "none"}, "notes_on_the_results": {"notes": ["As the Fermi level rises through the gap, the defect's charge goes from 0 to −1, then −2. (0/−1) lies 0.95 eV above the valence-band top and 0.78 eV below the conduction-band bottom. (−1/−2) lies 1.69 eV above the valence-band top and 0.04 eV below the conduction-band bottom. No positive state was found to be stable in the gap (though the crossing (+1/0) lies only 0.07 eV inside the valence band).", "Counting from the valence-band top, the study from r²SCAN's energies, in the same gap, has (+1/0) at 0.18 eV; (0/−1) at 1.05 eV; (−1/−2) at 1.57 eV.", "At a charge of 0, with two unpaired electrons and 92% of the atoms' spin on one V, it has 4 As at 2.46 to 2.52 Å and 1 Al at 2.98 Å, where Al had 4 As at 2.44 to 2.51 Å and 1 Al at 3.06 Å. At a charge of −1, with three unpaired electrons and 94% of the atoms' spin on one V, it has 4 As at 2.53 to 2.57 Å and 1 Al at 2.93 Å, where Al had 4 As at 2.44 to 2.51 Å and 1 Al at 3.06 Å. At a charge of −2, with four unpaired electrons and 91% of the atoms' spin on one V, it has 4 As at 2.56 to 2.62 Å and 1 Al at 2.85 Å, where Al had 4 As at 2.44 to 2.51 Å.", "Where V has a partly filled d or f shell, its levels are less sure, since its structures and spins are r²SCAN's, and a hybrid too can misplace such a shell. That near the conduction-band bottom, and at so high a charge, (−1/−2) may not lie in the gap at all, given the error of the correction for the cell's size.", "Another form of this crystal is 4 meV per atom lower, so this one may be unstable to a distortion that this supercell can't hold."]}, "run_times": {"this_property": ["Our DFT code, r²SCAN single point (18 atoms, 24 k-points): 9 s on 4 vCPUs (AMD EPYC).", "Our DFT code, HSE06 single point with band energies (18 atoms, 36 k-points, bands at 1 k-point): 2.3 min on 32 vCPUs (AMD EPYC).", "Our DFT code, r²SCAN single point with band energies (18 atoms, 50 k-points, bands at 4 k-points): 15 s on 4 vCPUs (AMD EPYC).", "Our DFT code, r²SCAN DFPT Γ-point phonons, permittivity and Born charges with their ground state (18 atoms, 54 k-points, further k-points of its own for the field's response): 3.0 min on 16 vCPUs (AMD EPYC).", "pydefect, finite-size charge corrections, 41 runs: 2 to 3 s each on 4 vCPUs, summing to 84 s.", "Its runs, timed or not, include those on the perfect crystal, and the semilocal search for the defect's structures."]}}